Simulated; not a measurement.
{"formula": "K2TiCl4F", "space_group": "P4/mmm", "property": "refractive index and optical absorption", "method": {"name": "r²SCAN+U+rVV10 by independent particles, moved to HSE06's gap, without excitons, local fields, phonons or spin–orbit coupling", "program": "dft", "known_error": "We have no test on magnets, and in our tests on 54 other crystals with direct gaps over 1.2 eV, it missed the refractive index measured below the gap by 3% on average."}, "notes": ["In a magnet one shift for all transitions is crude, and those within an ion's own shell, which colour many such crystals, are missing.", "The onsets share the error of HSE06's gap. In our tests on 44 magnetic insulators of 3d metals, HSE06 missed the measured gap, mostly an edge of absorption, by 0.7 eV on average, and was usually too wide.", "The remaining notes are on the crystal's structure and ground state.", "In our tests on five chlorides and bromides, the gap in r²SCAN with a U was up to 1.5 eV too narrow. We have tested no fluoride, whose gap may be several eV too narrow.", "r²SCAN+U+rVV10 can choose the wrong magnetic order, or give one to a crystal that really has none.", "A U can give moments to a compound with one d electron that really has none, as it does the metal SrVO₃, and VO₂, whose ions really pair."], "structure": {"cell": {"a": 7.214, "c": 3.939}, "sites": [["K", "2e", 0, 0.5, 0.5], ["Ti", "1a", 0, 0, 0], ["Cl", "4j", 0.2382, 0.2382, 0], ["F", "1b", 0, 0, 0.5]], "relaxed_in": "r²SCAN+U+rVV10 (U = 1.4 eV on Ti)", "starting_structure": "a calculated one, made by putting other elements into a structure from the Materials Project or the Crystallography Open Database and relaxing it with the learned potential PET-OMat"}, "values": {"refractive_index_at_long_wavelengths": 1.65, "electronic_permittivity": 2.71, "refractive_index_at_589_nm": 1.67, "refractive_index_at_589_nm_by_polarisation": {"across c": 1.7, "along c": 1.6}, "birefringence_at_long_wavelengths": 0.087, "birefringence_at_589_nm": 0.098, "abbe_number": 36, "onset_of_direct_absorption_at_1_per_μm_eV": 4.76, "onset_above_band_gap_eV": 1.81, "onset_of_direct_absorption_at_10_per_μm_eV": 4.89, "direct_absorption_at_589_nm_per_μm": 0, "efficiency_of_an_ideal_solar_cell_0.5_μm_thick_by_direct_absorption_percent": 0.0}, "ground_state": {"method": "r²SCAN+U+rVV10", "program": "dft", "energy_above_hull_meV_per_atom": 0, "magnetic_order": "antiferromagnetic"}, "notes_on_the_results": {"notes": ["Every transition is moved up by 1.04 eV, which makes the least direct gap 2.98 eV, as in HSE06. The band gap in HSE06 is 2.95 eV, and without phonons nothing is absorbed between the two.", "The transition across r²SCAN+U+rVV10's least direct gap is forbidden or nearly so: its Kane energy 2|p|²/m is under 0.01 eV. No transition at that point up to 3.0 eV higher has a mean Kane energy of 1 eV.", "Direct absorption that is under 1 per μm, but can still matter in a thick piece, begins at the least direct gap of 2.98 eV.", "Some polarisation reaches 1 per μm at 4.76 eV, and at 4.89 eV all of them do, a spread of 0.13 eV. By axis, it is first reached at 4.76 eV across c and 4.89 eV along c.", "Up to 10 eV, the mean ε₂, smoothed by 0.1 eV, has peaks of 0.91 at 5.2 eV, 2.7 at 7.2 eV, 2.0 at 7.9 eV and 1.6 at 9.0 eV.", "Sunlight (AM1.5G) offers 2.1 mA/cm² above the band gap of 2.95 eV, of which a film 500 nm thick on a mirror, with no reflection at its front, absorbs 0.0. With only the radiative loss of a perfect absorber with that gap, a film's efficiency would be 0.0%."]}, "run_times": {"this_property": ["HSE06 single point with band energies (16 atoms, 3×3×3 k-mesh, bands at 4 k-points, spin-polarised): 47 s on 16 vCPUs (Intel Xeon).", "r²SCAN+U+rVV10 single point with independent-particle optics (16 atoms, 96 k-points, 48-point k-mesh for the optics, 150 bands, k·p interpolation between the k-points, spin-polarised): 81 s on 16 vCPUs (Intel Xeon).", "r²SCAN+U+rVV10 single point with independent-particle optics (16 atoms, 96 k-points, 1 k-point for the optics, 39 empty bands, spin-polarised): 38 s on 16 vCPUs (Intel Xeon).", "Together these used 44 vCPU-minutes."]}}